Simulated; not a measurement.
{"formula": "Ga2GeTe", "space_group": "I-42d", "property": "point defect", "of": {"defect": "Ge vacancy"}, "method": {"name": "r²SCAN+rVV10 supercell at one k-point, searched from several starting structures in PBEsol, corrected for its size, and set against HSE06's band edges", "program": "VASP 6.6.1, with our DFT code for the band edges and the permittivity, and pydefect 0.10.1 for the correction", "known_error": "Seven anion vacancies' levels were 0.6 eV from measured ones on average; formation energies were 0.5 eV off for Schottky and Frenkel pairs, nearly all in halides, and a like calculation of neutral oxygen vacancies was 0.8 eV off."}, "notes": ["Charges from +4 to −4 were calculated, in a supercell of 48 atoms whose images lie 11.1 Å apart. There, at one mean-value k-point, away from Γ, VASP relaxed 24 defect structures with PBEsol, and then, with r²SCAN+rVV10, the best at each charge that the defect held. A relaxation stops, often at its first step in the second functional, once it is predicted to gain under 4 meV more in the first or 8 meV in the second, and that gain is counted. One that runs out of steps may have up to 50 meV left. The size correction (after Kumagai and Oba) uses a static permittivity of 15.7 to 16.3 by axis.", "The remaining notes are on the crystal's structure and ground state.", "Without spin–orbit coupling, a narrow gap in r²SCAN+rVV10 of a compound of Sb, Te, Hg or Tl can be too wide as well as too narrow.", "With spin–orbit coupling a gap in r²SCAN+rVV10 is usually too narrow, so it needn't be nearer the real one than the gap without."], "caution": "Some of these results are doubtful; see the notes after them.", "structure": {"cell": {"a": 5.934, "c": 11.879}, "sites": [["Ga", "8d", 0.2056, 0.25, 0.125], ["Ge", "4a", 0, 0, 0], ["Te", "4b", 0, 0, 0.5]], "relaxed_in": "r²SCAN+rVV10", "starting_structure": "a calculated one from the Alexandria database"}, "values": {"host_band_gap_eV": 1.13, "stable_charges": [0, -1, -2], "transition_levels": [{"charges": "0/-1", "above_valence_band_eV": 0.37, "below_conduction_band_eV": 0.77}, {"charges": "-1/-2", "above_valence_band_eV": 0.59, "below_conduction_band_eV": 0.55}], "formation_energy_with_fermi_level_at_valence_band_top_eV": {"+2": 2.5, "+1": 2.55, "0": 2.21, "-1": 2.58, "-2": 3.17, "-3": 4.41, "-4": 5.54}, "formation_energy_with_fermi_level_in_mid_gap_eV": 2.02, "growth_for_these_energies": {"favours_the_defect": "most", "chemical_potentials_from_elements_at_0_K_eV": {"Ge": -0.07}, "in_equilibrium_with": ["elemental Ga", "solid GaTe from the Materials Project"]}, "opposite_growth": {"chemical_potentials_from_elements_at_0_K_eV": {"Ge": 0.0}, "in_equilibrium_with": ["elemental Ge"], "adds_to_formation_energy_eV": 0.07}, "unpaired_electrons": {"0": 0, "-1": 1, "-2": 0}}, "ground_state": {"method": "r²SCAN+rVV10", "program": "our DFT code", "energy_above_hull_meV_per_atom": 0, "magnetic_order": "none"}, "notes_on_the_results": {"notes": ["Aligned by the mean electrostatic potential, HSE06's valence-band top lies 0.13 eV below r²SCAN+rVV10's, and its conduction-band bottom 0.23 eV above r²SCAN+rVV10's, whose gap is 0.77 eV with the supercell's settings. These values leave out spin–orbit coupling, which narrows the ground state's gap by 0.17 eV. Unless it is said below, a deep level stays put while those edges move, so its depth changes by that edge's shift.", "No positive state was found to be stable in the gap (though the crossing (+2/0) lies only 0.14 eV inside the valence band). At a charge of −1 the hole has a wide orbital made of the band's own states, so that hole's energy is counted from the valence-band top, and moves with it from r²SCAN to HSE06.", "At a charge of 0, its 4 nearest Ga (at first 2.43 Å away) move about 0.3 Å inwards. At a charge of −1, with one unpaired electron and 38% of the atoms' spin on two Ga and two Ge, one Ga atom nearby moves 1.8 Å towards the site, and then has 3 Ga at 2.50 to 2.73 Å and 1 Ge at 2.76 Å. At a charge of −2, its 4 nearest Ga (at first 2.43 Å away) move about 0.6 Å inwards.", "At a charge of −4 it or the atoms near it can rearrange, but the best such structure that was found misses being stable by 0.11 eV where it comes nearest: its 4 nearest Ga (at first 2.43 Å away) move about 0.75 Å inwards.", "The following capture's numbers are only for information, and aren't settled, since a carrier has a wide orbital, which so small a cell confines. At a charge of −2 the defect can capture a hole from the valence-band top, which frees 0.59 eV. The atoms then move, by 15.9 amu^½ Å in mass-weighted distance, and give 0.58 eV to phonons, so the emission peaks at 0.00 eV. By the forces that set off that motion, the phonons' mean energy is 8 meV, and so the Huang–Rhys factor is 77. That makes the band 0.16 eV wide at half its height in the cold, and 0.41 eV at 300 K. The two states' parabolas cross 0.00 eV up, which is the classical barrier to capture without light. Any error in HSE06's gap passes into these energies.", "At a charge of +1, where it isn't stable, the last carriers may be the band's own, which only so small a cell holds near the defect. The size correction reaches 2.0 eV, so the energy at a charge of −4 is less sure. The charge −1 is stable by only 0.11 eV, which is within this method's error, so it may not be stable at all. Only the nearest neighbours are listed, so longer bonds may be left out."]}, "run_times": {"this_property": ["Our DFT code, r²SCAN single point, 2 runs (8 atoms): 12 s (75 k-points) and 16 s (200 k-points) on 4 vCPUs (Intel Xeon).", "Our DFT code, r²SCAN single point with band energies, 3 runs (8 atoms): from 6 s (5×5×5 k-mesh, bands at 4 k-points) to 23 s (147 k-points, bands at 3 k-points) on 4 vCPUs, summing to 51 s.", "Our DFT code, HSE06 single point with band energies (8 atoms, 75 k-points, bands at 3 k-points): 58 s on 16 vCPUs (AMD EPYC).", "Our DFT code, r²SCAN DFPT Γ-point phonons, permittivity and Born charges with their ground state (8 atoms, 200 k-points, further k-points of its own for the field's response): 3.3 min on 4 vCPUs (AMD EPYC 9R45).", "pydefect, finite-size charge corrections, 29 runs: 2 to 3 s each on 4 vCPUs, summing to 77 s.", "Its runs, timed or not, include those on the perfect crystal, and any on an element, but not those behind its hull of competing phases."]}}